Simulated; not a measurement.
{"material": "amorphous SiO₂/largely crystalline HfO₂ with an oxide layer of 75% Mg and 25% Ca", "family": "dipole layers between amorphous silica and largely crystalline hafnia", "design": {"dopant": "Mg", "codopant": "Ca", "share": 25}, "added_cations_1e14_per_cm2": {"Ca": 1.81, "Mg": 5.44}, "method": "Learned potentials made this structure. NEP89 quenched the two films, and PET-MAD relaxed them, and then, with every mass set to 25 u, melted the middle of the stack at 5000 K, held it at 3200 K for 4.5 ps, cooled it to 1400 K in 9 ps and then to 100 K, and relaxed it. r²SCAN at 500 eV (PAW, Γ point, dipole correction) then relaxed it for up to 12 steps, towards 0.12 eV/Å. Atoms tagged 0 stayed where the potentials put them, and those tagged 2 moved as one body. The undoped stacks' and crystalline oxides' values were calculated beforehand in the DFT code, with the same PAW files. A threshold shift is the vacuum step of a blank, which is the same stack with a layer of HfO₂, less this stack's.", "check_against_measurements": "This method missed its check: for six elements, differences between mean shifts were 0.32 V off, where 0.25 was allowed and predicting no change gives 0.44. That supports a large change's direction, and not its size. The other quantities are unchecked. No measured shift was compared for Ca.", "limits": "There is no silicon channel, gate metal or fixed charge, and the layer was put at the interface by hand. The potentials have no explicit long-range electrostatics. PET-MAD's energies favour large dipoles more than r²SCAN's do, so it probably exaggerates differences between layers. The slab's free faces can set its gap. The melt's height is fixed by an assumed volume for each oxide, which the added thickness mostly repeats.", "note": "This is one small glass. Its step scatters from glass to glass by 0.6 to 1.2 V, depending on the layer, so only the mean of many is a prediction. A state's shares are as the DFT code divides it among the atoms, and another division would give other shares.", "zero_of_the_shifts": "The blank only adds HfO₂ to HfO₂, which should shift nothing, yet its vacuum step lies 0.26 ± 0.05 V from that of the stack with no layer, for an unknown cause. So the zero of these shifts is unsure by about that much, and those from the blank were mostly more negative than the measured ones.", "threshold_shift_of_all_cells_V": {"mean": -0.391, "standard_error": 0.074, "cells": 128, "mean_from_the_stack_with_no_layer": -0.126}, "r2SCAN": {"vacuum_step_hafnia_less_silica_eV": -1.023, "slab_gap_eV": 3.916, "highest_filled_state_shares": {"Si": 0.04, "O": 0.95, "Hf": 0.0, "Mg": 0.01, "Ca": 0.0}, "lowest_empty_state_shares": {"Si": 0.0, "O": 0.45, "Hf": 0.55, "Mg": 0.0, "Ca": 0.0}, "threshold_shift_V": -0.381, "largest_force_left_eV_per_angstrom": 0.07, "dopants": {"Ca": {"effective_coordination_number": 4.36, "oxygen_bond_angstrom": 2.339, "share_of_its_oxygens_on_Si": 0.67, "share_of_its_oxygens_on_Hf": 0.56}, "Mg": {"effective_coordination_number": 4.09, "oxygen_bond_angstrom": 2.017, "share_of_its_oxygens_on_Si": 0.48, "share_of_its_oxygens_on_Hf": 0.62}}, "Si_O_Si_bridges": 42, "oxygens_on_one_Si": 12, "O_O_bonds": 0}, "structure_from_the_learned_potentials": {"cell_angstrom": [10.5, 10.5, 28.0], "elements": "Si O Si O O Si Si O Si O O O O Si O Si O O O O Si O Si O O Si Si Si O O O O Si O O Si O O O Si O O O Si O Si O O O O O O O Si Si O O O O O O O Si Si Si O Si O O Si O O O Hf O O O Hf Hf O Hf O O O O O O O O O O Hf O O O Hf O O O Hf O O O O O Hf O O O Hf O Hf O Hf Hf O Hf O O O O O Hf Hf O Hf Hf O O O Hf O Hf Hf O O Hf O O O Hf O Hf Hf Mg Mg O Mg O O O Mg Ca O Ca O O Mg Mg O", "tags": "0000110001101111111110100001111010101101010011010100110011100000000011001221112122121221222111111121221122212212212212111222111122122112212221111111111111111111", "positions_angstrom": [[4.75, 7.036, 8.614], [2.42, 5.132, 5.868], [0.911, 1.338, 6.133], [9.968, 1.146, 5.364], [8.007, 1.107, 12.031], [7.179, 5.539, 9.273], [4.015, 5.354, 6.246], [6.361, 6.863, 8.824], [9.177, 10.267, 5.797], [10.139, 7.693, 9.798], [3.751, 9.314, 11.755], [8.077, 5.046, 7.967], [10.433, 3.068, 12.611], [5.333, 3.562, 13.213], [6.207, 4.461, 9.844], [9.432, 6.842, 11.013], [3.082, 4.555, 10.376], [4.755, 2.975, 14.665], [4.596, 1.218, 9.577], [2.023, 8.628, 9.77], [1.741, 4.681, 9.356], [4.184, 5.686, 7.855], [3.101, 8.115, 10.916], [8.884, 2.545, 8.079], [4.571, 6.675, 5.458], [6.017, 2.934, 6.221], [1.333, 4.062, 6.462], [8.423, 8.037, 13.692], [9.315, 7.736, 12.362], [7.122, 1.286, 9.62], [6.814, 4.124, 13.593], [9.097, 10.41, 7.437], [1.511, 2.806, 13.091], [2.568, 8.235, 5.477], [2.07, 4.422, 12.912], [8.727, 3.839, 7.106], [8.091, 6.22, 10.439], [7.553, 9.332, 13.188], [7.56, 3.459, 6.016], [10.03, 3.939, 11.304], [10.188, 4.301, 6.469], [6.205, 0.679, 13.956], [1.618, 2.688, 5.627], [0.97, 7.788, 8.83], [1.514, 6.227, 8.958], [8.327, 1.692, 10.596], [4.386, 8.223, 7.554], [9.262, 8.532, 14.998], [6.209, 0.022, 7.473], [9.625, 0.929, 9.916], [0.701, 8.116, 7.295], [10.209, 9.089, 5.277], [0.611, 3.821, 10.108], [3.122, 5.192, 11.921], [6.171, 10.5, 5.843], [0.667, 1.459, 7.733], [8.648, 3.282, 10.778], [2.64, 6.788, 11.905], [4.223, 7.306, 10.084], [5.818, 1.536, 5.382], [7.659, 10.104, 5.267], [1.819, 3.884, 7.983], [4.148, 8.184, 5.931], [5.887, 1.155, 8.583], [1.2, 8.951, 5.991], [4.926, 4.071, 5.829], [9.696, 1.158, 8.323], [5.078, 9.391, 5.342], [1.454, 7.41, 16.403], [7.735, 0.443, 13.448], [1.77, 10.483, 6.003], [5.759, 2.565, 7.792], [7.14, 0.879, 19.138], [4.272, 2.531, 22.308], [0.272, 9.535, 20.72], [4.534, 4.98, 12.675], [1.242, 2.444, 14.644], [5.945, 9.861, 18.565], [6.938, 7.781, 21.206], [4.039, 7.227, 17.71], [4.274, 6.03, 22.307], [3.129, 0.782, 22.73], [8.217, 6.358, 17.531], [5.571, 7.78, 22.678], [1.682, 7.756, 19.109], [0.274, 6.033, 20.72], [5.522, 9.534, 20.722], [7.056, 4.447, 19.024], [0.319, 4.281, 22.675], [8.048, 2.531, 20.917], [8.05, 6.032, 20.915], [9.914, 7.162, 16.487], [6.524, 7.89, 19.05], [7.234, 6.998, 14.067], [1.321, 0.79, 19.187], [5.747, 6.098, 18.282], [5.088, 2.536, 11.992], [0.186, 5.795, 17.867], [8.378, 4.282, 22.728], [2.338, 5.912, 17.917], [5.519, 2.533, 20.721], [3.13, 7.782, 22.729], [1.706, 4.184, 19.116], [2.699, 5.07, 16.203], [0.269, 2.53, 20.717], [9.524, 2.53, 22.305], [3.128, 4.282, 22.733], [4.389, 0.595, 18.808], [5.57, 4.28, 22.678], [9.526, 9.531, 22.308], [9.654, 8.993, 17.578], [9.523, 6.03, 22.305], [0.322, 0.783, 22.677], [0.685, 2.509, 18.436], [1.687, 4.282, 21.204], [2.8, 9.532, 20.918], [0.827, 9.418, 18.511], [5.522, 6.031, 20.72], [8.9, 0.833, 14.465], [7.259, 0.765, 16.683], [4.236, 4.674, 18.46], [8.38, 0.784, 22.732], [4.274, 9.532, 22.307], [6.937, 0.782, 21.207], [8.155, 3.391, 16.034], [9.111, 5.352, 18.955], [7.548, 5.174, 15.115], [5.462, 2.604, 17.282], [2.797, 2.532, 20.919], [2.801, 6.031, 20.918], [4.029, 2.536, 18.803], [5.57, 0.783, 22.679], [1.686, 0.781, 21.203], [3.43, 8.75, 16.321], [10.351, 1.504, 16.855], [8.049, 9.532, 20.924], [1.689, 7.782, 21.204], [5.344, 9.51, 16.682], [8.38, 7.779, 22.732], [0.321, 7.783, 22.676], [6.936, 4.282, 21.204], [2.588, 2.383, 17.455], [5.368, 1.083, 15.682], [7.538, 2.515, 17.745], [9.781, 2.467, 15.132], [4.399, 4.157, 16.246], [3.63, 7.837, 14.644], [9.045, 10.351, 16.193], [3.646, 0.238, 15.3], [9.507, 5.787, 15.083], [9.326, 3.405, 18.542], [4.888, 3.217, 10.134], [5.296, 8.55, 13.436], [2.347, 1.818, 12.207], [1.978, 6.27, 14.508], [1.905, 9.93, 16.956], [5.965, 5.423, 16.369], [2.001, 1.17, 15.958], [3.873, 0.886, 11.497], [10.166, 5.519, 11.637]]}, "structure_after_r2SCAN": {"cell_angstrom": [10.5, 10.5, 28.0], "elements": "Si O Si O O Si Si O Si O O O O Si O Si O O O O Si O Si O O Si Si Si O O O O Si O O Si O O O Si O O O Si O Si O O O O O O O Si Si O O O O O O O Si Si Si O Si O O Si O O O Hf O O O Hf Hf O Hf O O O O O O O O O O Hf O O O Hf O O O Hf O O O O O Hf O O O Hf O Hf O Hf Hf O Hf O O O O O Hf Hf O Hf Hf O O O Hf O Hf Hf O O Hf O O O Hf O Hf Hf Mg Mg O Mg O O O Mg Ca O Ca O O Mg Mg O", "tags": "0000110001101111111110100001111010101101010011010100110011100000000011001221112122121221222111111121221122212212212212111222111122122112212221111111111111111111", "positions_angstrom": [[4.75, 7.036, 8.614], [2.42, 5.132, 5.868], [0.911, 1.338, 6.133], [9.968, 1.146, 5.364], [7.88, 1.34, 11.99], [7.168, 5.531, 9.265], [4.015, 5.354, 6.246], [6.361, 6.863, 8.824], [9.177, 10.267, 5.797], [10.117, 7.707, 9.749], [3.722, 9.356, 11.707], [8.077, 5.046, 7.967], [10.352, 3.114, 12.528], [5.264, 3.67, 13.098], [6.172, 4.466, 9.815], [9.401, 6.886, 10.965], [3.065, 4.584, 10.336], [4.638, 3.077, 14.518], [4.587, 1.216, 9.554], [2.007, 8.661, 9.739], [1.731, 4.702, 9.335], [4.184, 5.686, 7.855], [3.076, 8.15, 10.883], [8.884, 2.545, 8.079], [4.571, 6.675, 5.458], [6.017, 2.934, 6.221], [1.333, 4.062, 6.462], [8.301, 8.171, 13.523], [9.274, 7.821, 12.275], [7.138, 1.279, 9.574], [6.74, 4.226, 13.486], [9.097, 10.41, 7.437], [1.429, 2.85, 13.011], [2.568, 8.235, 5.477], [2.013, 4.45, 12.83], [8.727, 3.839, 7.106], [8.07, 6.218, 10.43], [7.457, 9.451, 12.942], [7.56, 3.459, 6.016], [9.985, 4.013, 11.238], [10.188, 4.301, 6.469], [6.011, 0.708, 13.808], [1.618, 2.688, 5.627], [0.97, 7.788, 8.83], [1.514, 6.242, 8.935], [8.306, 1.787, 10.539], [4.386, 8.223, 7.554], [9.09, 8.703, 14.836], [6.209, 0.022, 7.473], [9.615, 0.982, 9.928], [0.701, 8.116, 7.295], [10.209, 9.089, 5.277], [0.587, 3.866, 10.074], [3.069, 5.242, 11.865], [6.171, 10.5, 5.843], [0.667, 1.459, 7.733], [8.616, 3.386, 10.661], [2.548, 6.826, 11.83], [4.199, 7.319, 10.072], [5.818, 1.536, 5.382], [7.659, 10.104, 5.267], [1.819, 3.884, 7.983], [4.148, 8.184, 5.931], [5.887, 1.155, 8.583], [1.2, 8.951, 5.991], [4.926, 4.071, 5.829], [9.696, 1.158, 8.323], [5.078, 9.391, 5.342], [1.27, 7.553, 16.171], [7.558, 0.544, 13.317], [1.77, 10.483, 6.003], [5.759, 2.565, 7.792], [7.027, 1.073, 18.933], [4.061, 2.705, 22.07], [0.061, 9.708, 20.482], [4.478, 5.099, 12.616], [1.099, 2.524, 14.556], [5.889, 10.02, 18.225], [6.727, 7.954, 20.967], [3.826, 7.365, 17.517], [4.064, 6.203, 22.069], [2.918, 0.955, 22.492], [8.015, 6.434, 17.198], [5.36, 7.953, 22.44], [1.47, 7.942, 18.874], [0.063, 6.207, 20.482], [5.311, 9.707, 20.484], [6.85, 4.594, 18.784], [0.108, 4.454, 22.437], [7.837, 2.704, 20.678], [7.839, 6.205, 20.677], [9.754, 7.32, 16.272], [6.372, 8.038, 18.8], [7.108, 7.137, 13.902], [1.14, 0.957, 18.963], [5.514, 6.269, 18.041], [4.99, 2.639, 11.894], [-0.015, 5.992, 17.683], [8.167, 4.455, 22.49], [2.132, 6.06, 17.713], [5.308, 2.706, 20.483], [2.919, 7.956, 22.491], [1.481, 4.372, 18.894], [2.477, 5.204, 16.005], [0.058, 2.704, 20.479], [9.313, 2.704, 22.066], [2.917, 4.455, 22.494], [4.319, 0.738, 18.42], [5.359, 4.454, 22.439], [9.315, 9.704, 22.07], [9.412, 9.101, 17.424], [9.312, 6.204, 22.067], [0.111, 0.956, 22.439], [0.491, 2.683, 18.244], [1.476, 4.455, 20.966], [2.589, 9.706, 20.68], [0.586, 9.598, 18.323], [5.311, 6.204, 20.482], [8.684, 0.936, 14.372], [6.993, 0.805, 16.579], [4.029, 4.818, 18.242], [8.169, 0.957, 22.494], [4.063, 9.705, 22.068], [6.726, 0.955, 20.968], [7.997, 3.509, 15.876], [8.892, 5.551, 18.724], [7.427, 5.326, 15.003], [5.321, 2.806, 17.079], [2.586, 2.706, 20.681], [2.59, 6.204, 20.68], [3.898, 2.681, 18.571], [5.359, 0.956, 22.441], [1.476, 0.954, 20.965], [3.214, 8.879, 16.123], [10.09, 1.633, 16.734], [7.838, 9.705, 20.686], [1.478, 7.955, 20.966], [5.195, 9.54, 16.394], [8.169, 7.952, 22.493], [0.11, 7.956, 22.438], [6.725, 4.455, 20.966], [2.401, 2.539, 17.291], [5.179, 1.197, 15.529], [7.366, 2.699, 17.609], [9.607, 2.562, 14.956], [4.203, 4.32, 16.033], [3.414, 7.95, 14.466], [8.831, 10.478, 16.072], [3.453, 0.37, 15.172], [9.398, 5.938, 14.867], [9.145, 3.623, 18.362], [4.826, 3.242, 10.027], [5.212, 8.615, 13.418], [2.258, 1.84, 12.148], [1.733, 6.393, 14.293], [1.657, 10.041, 16.753], [5.749, 5.595, 16.137], [1.832, 1.278, 15.845], [3.821, 0.938, 11.464], [10.165, 5.586, 11.597]]}, "run_times": ["melt and quench of 2 cells with the learned potential PET-MAD, 64 runs (160 atoms): 2,763 to 6,867 s each on 4 vCPUs (AMD EPYC).", "r²SCAN relaxation, 128 runs (160 atoms): 96 to 1,149 s each on 16 vCPUs (AMD EPYC, Intel Xeon).", "HSE06 single point, 4 runs (160 atoms): 396 to 776 s each on 16 vCPUs (AMD EPYC, Intel Xeon)."]}